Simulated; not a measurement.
{"material": "amorphous C₆₃H₂₂Si₈N₇ at 1.987 g/cm³", "family": "covalent amorphous films", "design": {"base": "C", "second": "H", "second_percent": 22, "third": "N", "third_percent": 7, "fourth": "Si", "fourth_percent": 8, "packing": 69}, "nominal_atomic_percent": {"C": 63.0, "H": 22.0, "N": 7.0, "Si": 8.0}, "method": "One cell of this glass, which learned potentials quenched from the melt and DFT then relaxed. One cell's values scatter about the glass's. Springs hindered gas molecules from forming while it was hot, and where there is Si they also hinder any O from bonding to C or H. The density is an input. So fast a quench leaves far more dangling bonds than a real film has, and the composition may really crystallise or unmix. VASP then calculated the cells in r²SCAN+rVV10 at one k-point, without spin. A learned potential proposes how the ions follow a strain or a field, and directions in which it slides are pinned. That can leave one cell's modulus a fifth too high. The moduli are Voigt's averages, an upper bound. Neighbours are counted within 0.4 Å of the sum of their covalent radii but not across four-membered rings, and their means are over the atoms other than hydrogen. The mean bond length averages each kind of bond's median, and leaves out bonds to hydrogen. The formation energy is from the elements' crystals and molecules, with no correction. The electrons' responses are plain r²SCAN's. The spectrum is of independent electrons on a finer mesh, with the empty bands raised by HSE06's shift. The index is at 633 nm, from ε∞ in a finite field, with that spectrum's dispersion.", "check_against_measurements": {"summary": "Against measurements on deposited films, at their measured densities, this method's mean error, and its root-mean-square error in a change, were: Young's modulus 15% high and 31% (9 cases, and 4 with no value); index 31% high and 76% (10 cases, and 7 with no value); dielectric constant κ 4% low and 23% (13 cases, and 1 with no value). Over amorphous materials of all sorts, they were 1% high and 2% for 50 bond lengths, and 1% high and 13% for 53 coordination numbers. The index did no better than predicting no change. No formation energy or thermal conductivity was compared.", "properties": {"Young's modulus": {"bar": "missed, with an error in a change of 31%, against a bar of 22% and 143% for predicting no change", "least_change_taken_as_resolved": "37%"}, "dielectric constant κ": {"bar": "missed, with an error in a change of 23%, against a bar of 15% and 40% for predicting no change", "least_change_taken_as_resolved": "27%"}, "mean bond length": {"bar": "missed, with an error in a change of 2.7% among films, against a bar of 2% and 22% for predicting no change", "least_change_taken_as_resolved": "4%"}, "mean coordination number": {"bar": "missed, with an error in a change of 13% (15% among films), against a bar of 10% and 69% for predicting no change", "least_change_taken_as_resolved": "17%"}}, "failed": {"refractive index": "an error in a change of 76%, against a bar of 3.5% and 18% for predicting no change"}}, "atoms_in_the_cell": {"C": 74, "H": 26, "N": 8, "Si": 9}, "density_g_per_cm3": 1.987, "youngs_modulus_gpa": 142.855, "mean_coordination": 3.165, "mean_bond_length_angstrom": 1.534, "formation_energy_ev_per_atom": 0.185, "pressure_gpa": 1.833, "bulk_modulus_gpa": 104.922, "shear_modulus_gpa": 56.106, "failures": [], "structure_from_the_learned_potential": {"cubic_cell_side_angstrom": 10.227, "positions_angstrom": {"C": [[3.748, 2.362, 9.53], [9.118, 8.703, 5.668], [3.025, 5.769, 3.351], [9.618, 0.071, 9.52], [8.81, 9.195, 9.497], [0.047, 0.59, 7.039], [3.298, 7.288, 1.248], [5.264, 6.866, 4.358], [6.449, 10.158, 9.584], [4.674, 2.895, 5.463], [9.637, 5.44, 2.366], [5.982, 9.048, 5.241], [3.152, 2.815, 8.343], [7.322, 4.129, 7.826], [9.023, 4.589, 9.641], [8.255, 9.796, 6.064], [0.872, 2.238, 4.284], [7.196, 5.645, 5.941], [8.979, 5.737, 3.516], [3.465, 7.54, 8.053], [1.631, 4.562, 7.655], [5.059, 1.505, 5.34], [5.158, 3.638, 6.585], [2.342, 9.569, 3.714], [6.877, 10.026, 5.722], [0.3, 8.824, 5.766], [4.799, 3.051, 0.045], [8.117, 1.593, 7.423], [6.288, 1.091, 5.937], [3.529, 2.808, 2.075], [7.813, 6.705, 0.108], [6.39, 3.251, 7.139], [0.738, 6.803, 4.431], [5.04, 7.028, 2.961], [4.614, 5.866, 5.008], [1.176, 7.909, 5.106], [9.316, 1.48, 9.524], [4.417, 7.301, 0.201], [8.271, 3.644, 8.744], [6.01, 3.533, 2.069], [2.459, 8.49, 4.797], [9.571, 6.588, 4.494], [6.934, 1.989, 6.805], [4.182, 4.716, 7.095], [4.349, 7.113, 9.013], [4.183, 0.47, 4.848], [5.908, 7.667, 2.093], [8.433, 5.968, 9.406], [0.842, 5.759, 2.207], [6.255, 7.681, 5.051], [0.86, 9.892, 6.484], [6.944, 7.848, 10.148], [7.399, 9.05, 9.647], [3.838, 4.941, 4.258], [3.218, 2.789, 3.399], [3.757, 6.591, 2.501], [4.748, 3.219, 1.412], [3.883, 3.577, 4.438], [6.884, 4.298, 1.413], [4.604, 9.369, 5.165], [8.708, 7.446, 5.226], [8.572, 2.227, 8.629], [8.407, 6.379, 7.982], [5.682, 7.642, 0.709], [8.878, 0.569, 6.84], [3.604, 8.335, 5.503], [4.226, 5.992, 6.383], [2.245, 1.854, 3.987], [3.094, 4.135, 7.746], [3.774, 7.276, 6.675], [7.38, 6.97, 5.405], [7.566, 5.406, 7.223], [1.525, 5.791, 3.562], [2.875, 0.636, 4.288]], "H": [[6.447, 4.796, 0.554], [1.558, 5.52, 7.137], [3.156, 9.327, 3.005], [1.299, 4.85, 4.065], [1.297, 4.916, 1.678], [0.586, 1.786, 5.235], [6.85, 8.053, 2.469], [5.703, 3.321, 9.738], [2.398, 2.132, 7.946], [5.287, 6.738, 8.607], [6.249, 2.99, 2.982], [8.011, 7.386, 7.859], [3.3, 8.348, 1.549], [9.426, 6.399, 7.574], [7.772, 6.357, 1.129], [2.662, 8.207, 8.316], [0.803, 3.323, 4.368], [1.922, 9.951, 6.648], [8.415, 2.151, 4.283], [1.149, 3.8, 7.027], [0.47, 1.407, 7.598], [6.799, 0.892, 9.991], [3.953, 0.337, 0.984], [7.935, 5.471, 3.613], [9.343, 8.252, 9.573], [6.634, 4.901, 5.402]], "N": [[1.078, 6.372, 9.695], [2.405, 10.013, 9.144], [1.185, 3.396, 0.168], [5.273, 9.952, 9.162], [0.938, 8.708, 1.173], [9.597, 0.086, 3.053], [1.257, 1.05, 1.152], [9.256, 2.711, 1.921]], "Si": [[2.413, 2.334, 0.717], [0.768, 4.792, 9.36], [0.828, 9.81, 2.507], [0.015, 2.215, 0.658], [8.697, 4.242, 1.339], [9.47, 1.711, 3.347], [1.116, 9.909, 10.151], [1.435, 7.051, 0.913], [3.824, 0.404, 9.71]]}}, "structure_relaxed_by_dft": {"cubic_cell_side_angstrom": 10.227, "positions_angstrom": {"C": [[3.721, 2.427, 9.56], [9.136, 8.708, 5.673], [3.014, 5.776, 3.377], [9.637, 0.072, 9.467], [8.842, 9.196, 9.476], [0.091, 0.63, 6.982], [3.316, 7.259, 1.252], [5.286, 6.85, 4.373], [6.505, 10.206, 9.613], [4.648, 2.883, 5.467], [9.639, 5.409, 2.381], [5.992, 9.055, 5.248], [3.135, 2.792, 8.349], [7.313, 4.138, 7.828], [9.0, 4.587, 9.657], [8.283, 9.821, 6.034], [0.817, 2.214, 4.225], [7.227, 5.631, 5.917], [8.988, 5.678, 3.54], [3.457, 7.563, 8.046], [1.617, 4.519, 7.656], [5.06, 1.505, 5.31], [5.15, 3.635, 6.594], [2.316, 9.546, 3.723], [6.893, 10.039, 5.71], [0.317, 8.808, 5.788], [4.767, 3.127, 0.065], [8.14, 1.623, 7.373], [6.295, 1.1, 5.915], [3.504, 2.828, 2.096], [7.85, 6.734, 0.144], [6.385, 3.26, 7.134], [0.739, 6.769, 4.448], [5.072, 6.986, 2.971], [4.645, 5.852, 5.028], [1.182, 7.879, 5.127], [9.314, 1.478, 9.491], [4.443, 7.337, 0.209], [8.262, 3.646, 8.737], [5.987, 3.554, 2.093], [2.455, 8.468, 4.803], [9.578, 6.555, 4.515], [6.939, 2.0, 6.782], [4.174, 4.706, 7.101], [4.376, 7.222, 9.005], [4.196, 0.474, 4.785], [5.941, 7.627, 2.115], [8.431, 5.974, 9.427], [0.847, 5.738, 2.213], [6.263, 7.686, 5.059], [0.896, 9.901, 6.464], [6.968, 7.873, 10.164], [7.42, 9.067, 9.635], [3.818, 4.958, 4.291], [3.188, 2.8, 3.427], [3.758, 6.583, 2.523], [4.712, 3.271, 1.442], [3.844, 3.577, 4.475], [6.855, 4.344, 1.452], [4.611, 9.363, 5.133], [8.716, 7.447, 5.214], [8.58, 2.242, 8.596], [8.395, 6.386, 7.996], [5.712, 7.645, 0.72], [8.919, 0.614, 6.779], [3.616, 8.336, 5.486], [4.244, 6.003, 6.396], [2.219, 1.828, 3.967], [3.084, 4.104, 7.707], [3.781, 7.292, 6.662], [7.394, 6.97, 5.389], [7.584, 5.405, 7.208], [1.518, 5.758, 3.563], [2.87, 0.628, 4.254]], "H": [[6.418, 4.895, 0.62], [1.522, 5.483, 7.142], [3.108, 9.31, 2.983], [1.298, 4.805, 4.066], [1.313, 4.89, 1.693], [0.558, 1.868, 5.235], [6.87, 8.042, 2.503], [5.678, 3.378, 9.759], [2.38, 2.08, 8.001], [5.349, 6.943, 8.595], [6.245, 2.967, 2.976], [7.971, 7.386, 7.883], [3.264, 8.333, 1.525], [9.425, 6.449, 7.614], [7.848, 6.412, 1.178], [2.57, 8.129, 8.296], [0.75, 3.305, 4.213], [1.965, 9.956, 6.612], [8.347, 2.086, 4.289], [1.12, 3.749, 7.039], [0.518, 1.455, 7.535], [6.874, 0.905, 10.088], [3.998, 0.341, 1.018], [7.939, 5.41, 3.627], [9.366, 8.25, 9.585], [6.657, 4.892, 5.376]], "N": [[1.088, 6.353, 9.68], [2.435, 10.044, 9.147], [1.15, 3.369, 0.181], [5.326, 10.067, 9.16], [0.947, 8.687, 1.153], [9.538, 0.03, 2.996], [1.239, 1.027, 1.168], [9.181, 2.665, 1.912]], "Si": [[2.384, 2.32, 0.739], [0.75, 4.772, 9.367], [0.795, 9.772, 2.498], [10.199, 2.19, 0.673], [8.673, 4.23, 1.359], [9.41, 1.648, 3.351], [1.13, 9.902, 10.14], [1.448, 7.027, 0.91], [3.85, 0.403, 9.745]]}}, "run_times": ["melt and quenches on learned NEPs in LAMMPS, and an anneal on PET-MAD-S 1.6, 6 runs (116 to 118 atoms): 4,502 to 6,259 s each on 4 vCPUs (AMD EPYC).", "r²SCAN+rVV10 relaxation in VASP, 5 runs (116 to 118 atoms): 386 to 597 s each on 16 vCPUs (AMD EPYC, Intel Xeon).", "a step, with no result, 3 runs: 72 to 107 s each on 16 vCPUs (AMD EPYC).", "r²SCAN+rVV10 elastic constants in VASP, 5 runs (116 to 118 atoms): 695 to 1,794 s each on 16 vCPUs (AMD EPYC).", "HSE06 levels in VASP, 3 runs (116 to 118 atoms): 133 to 664 s each on 16 vCPUs (AMD EPYC).", "r²SCAN optical spectrum in VASP, 3 runs (116 to 118 atoms): 218 to 487 s each on 16 vCPUs (AMD EPYC)."]}